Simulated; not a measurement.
{"series": "Responses to fields and strains: Hf0.25Zr0.75O2 with n Ba on cation sites and n anion vacancies, in a cell of 32 formula units, stress-free", "what_changes": "the number n", "about": "These values are gathered from the members' own records, and the series may have further members that aren't given here. A pair of members is compared in the methods that have both. The methods disagree on it if two put it in opposite orders, each by more than any stated margin, and it's otherwise too close to tell if one is within that margin. Signs are counted likewise. A percentage is null where the mean size is within the margin. Agreement between methods doesn't show that they're right.", "quantities": [{"quantity": "the polar phase's mean static permittivity", "methods_and_checks": ["DFT, for one domain at 0 K, from structures that the learned potential PET-MAD proposed. Each functional has its own relaxations. Against measurements, the static permittivity of stress-free cells in r²SCAN+rVV10 had errors of −31 to +145% (8 values) in HfO2 and its alloys and −11 to +27% (6 values) in ZrO2 and its alloys."], "members": [{"member": "n = 0 (Zr24Hf8O64)", "r²SCAN+rVV10": 23.9, "r²SCAN": 24.7, "PBEsol": 25.3, "LDA": 23.6, "HSE06": 23.7}, {"member": "n = 1 (Zr24Hf7BaO63)", "r²SCAN+rVV10": 24.4, "r²SCAN": 25.2, "PBEsol": 25.7, "LDA": 24.1, "HSE06": 24.3}, {"member": "n = 2 (Zr23Hf7Ba2O62)", "r²SCAN+rVV10": 24.7, "r²SCAN": 25.8, "PBEsol": 26.2, "LDA": 24.4, "HSE06": 25.4}], "agreement": {"margin": 0.2, "all methods": {"on_each_member's_sign": {"agree": 3, "disagree": 0}, "on_each_pair's_order": {"agree": 3, "disagree": 0}}, "r²SCAN against r²SCAN+rVV10": {"on_each_member's_sign": {"agree": 3, "disagree": 0}, "on_each_pair's_order": {"agree": 3, "disagree": 0}, "mean_difference": 0.9, "mean_absolute_difference_as_percent_of_the_mean_size": 3.7, "mean_absolute_difference_in_changes_between_members_as_percent_of_their_mean_size": 37.5}, "PBEsol against r²SCAN+rVV10": {"on_each_member's_sign": {"agree": 3, "disagree": 0}, "on_each_pair's_order": {"agree": 3, "disagree": 0}, "mean_difference": 1.4, "mean_absolute_difference_as_percent_of_the_mean_size": 5.8, "mean_absolute_difference_in_changes_between_members_as_percent_of_their_mean_size": 25.0}, "LDA against r²SCAN+rVV10": {"on_each_member's_sign": {"agree": 3, "disagree": 0}, "on_each_pair's_order": {"agree": 3, "disagree": 0}, "mean_difference": -0.3, "mean_absolute_difference_as_percent_of_the_mean_size": 1.2, "mean_absolute_difference_in_changes_between_members_as_percent_of_their_mean_size": 0.0}, "HSE06 against r²SCAN+rVV10": {"on_each_member's_sign": {"agree": 3, "disagree": 0}, "on_each_pair's_order": {"agree": 3, "disagree": 0}, "mean_difference": 0.133, "mean_absolute_difference_as_percent_of_the_mean_size": 1.4, "mean_absolute_difference_in_changes_between_members_as_percent_of_their_mean_size": 112.5}}}, {"quantity": "the polar phase's e33, in C/m²", "methods_and_checks": ["DFT, for one domain at 0 K, from structures that the learned potential PET-MAD proposed. Each functional has its own relaxations. Signs are for an axis along the polarisation, as counted from the fluorite structure. This quantity wasn't checked against measurements in HfO2 or ZrO2."], "members": [{"member": "n = 0 (Zr24Hf8O64)", "r²SCAN+rVV10": -1.59, "r²SCAN": -1.43, "PBEsol": -1.5, "LDA": -1.69, "HSE06": -1.38}, {"member": "n = 1 (Zr24Hf7BaO63)", "r²SCAN+rVV10": -1.58, "r²SCAN": -1.4, "PBEsol": -1.49, "LDA": -1.75, "HSE06": -1.34}, {"member": "n = 2 (Zr23Hf7Ba2O62)", "r²SCAN": -1.47, "PBEsol": -1.59, "LDA": -1.86, "HSE06": -1.46}]}, {"quantity": "the polar phase's d33 with its plane clamped, in pm/V", "methods_and_checks": ["DFT, for one domain at 0 K, from structures that the learned potential PET-MAD proposed. Each functional has its own relaxations. Signs are for an axis along the polarisation, as counted from the fluorite structure. This quantity wasn't checked against measurements in HfO2 or ZrO2."], "members": [{"member": "n = 0 (Zr24Hf8O64)", "r²SCAN+rVV10": -4.15, "r²SCAN": -3.69, "PBEsol": -4.05, "LDA": -4.45, "HSE06": -3.43}, {"member": "n = 1 (Zr24Hf7BaO63)", "r²SCAN+rVV10": -4.46, "r²SCAN": -3.89, "PBEsol": -4.34, "LDA": -4.98, "HSE06": -3.61}, {"member": "n = 2 (Zr23Hf7Ba2O62)", "r²SCAN": -4.67, "PBEsol": -5.21, "LDA": -5.85, "HSE06": -4.55}]}, {"quantity": "the tetragonal phase's mean static permittivity", "methods_and_checks": ["DFT, for one domain at 0 K, from structures that the learned potential PET-MAD proposed. Each functional has its own relaxations. Against measurements, the static permittivity of stress-free cells in r²SCAN+rVV10 had errors of −31 to +145% (8 values) in HfO2 and its alloys and −11 to +27% (6 values) in ZrO2 and its alloys."], "members": [{"member": "n = 0 (Zr24Hf8O64)", "r²SCAN+rVV10": 53.5, "r²SCAN": 65.2, "PBEsol": 56.6, "LDA": 42.8, "HSE06": 56.9}, {"member": "n = 1 (Zr24Hf7BaO63)", "note": "In every method the tetragonal cell has distorted with the cell's own period, and only 33 to 74% of the Hf and Zr that could have eight bonds keep them. That can halve its permittivity.", "r²SCAN+rVV10": 37.5, "r²SCAN": 43.1, "PBEsol": 38.1, "LDA": 36.0, "HSE06": 33.1}, {"member": "n = 2 (Zr23Hf7Ba2O62)", "note": "In every method the tetragonal cell has distorted with the cell's own period, and only 53 to 62% of the Hf and Zr that could have eight bonds keep them. That can halve its permittivity. The tetragonal phase's ions don't respond linearly to fields of ±1 MV/cm in r²SCAN+rVV10, so its linear values may hold only for much smaller ones.", "r²SCAN+rVV10": 35.8, "r²SCAN": 39.4, "PBEsol": 38.4, "LDA": 32.8, "HSE06": 37.9}], "agreement": {"margin": 0.4, "all methods": {"on_each_member's_sign": {"agree": 3, "disagree": 0}, "on_each_pair's_order": {"agree": 2, "disagree": 1}}, "r²SCAN against r²SCAN+rVV10": {"on_each_member's_sign": {"agree": 3, "disagree": 0}, "on_each_pair's_order": {"agree": 3, "disagree": 0}, "mean_difference": 6.97, "mean_absolute_difference_as_percent_of_the_mean_size": 16.5, "mean_absolute_difference_in_changes_between_members_as_percent_of_their_mean_size": 45.8}, "PBEsol against r²SCAN+rVV10": {"on_each_member's_sign": {"agree": 3, "disagree": 0}, "on_each_pair's_order": {"agree": 2, "disagree": 0, "too_close_to_tell": 1}, "mean_difference": 2.1, "mean_absolute_difference_as_percent_of_the_mean_size": 5.0, "mean_absolute_difference_in_changes_between_members_as_percent_of_their_mean_size": 14.1}, "LDA against r²SCAN+rVV10": {"on_each_member's_sign": {"agree": 3, "disagree": 0}, "on_each_pair's_order": {"agree": 3, "disagree": 0}, "mean_difference": -5.07, "mean_absolute_difference_as_percent_of_the_mean_size": 12.0, "mean_absolute_difference_in_changes_between_members_as_percent_of_their_mean_size": 52.0}, "HSE06 against r²SCAN+rVV10": {"on_each_member's_sign": {"agree": 3, "disagree": 0}, "on_each_pair's_order": {"agree": 2, "disagree": 1}, "mean_difference": 0.367, "mean_absolute_difference_as_percent_of_the_mean_size": 7.8, "mean_absolute_difference_in_changes_between_members_as_percent_of_their_mean_size": 44.1}}}, {"quantity": "the monoclinic phase's mean static permittivity", "methods_and_checks": ["DFT, for one domain at 0 K, from structures that the learned potential PET-MAD proposed. Each functional has its own relaxations. Against measurements, the static permittivity of stress-free cells in r²SCAN+rVV10 had errors of −31 to +145% (8 values) in HfO2 and its alloys and −11 to +27% (6 values) in ZrO2 and its alloys."], "members": [{"member": "n = 0 (Zr24Hf8O64)", "r²SCAN+rVV10": 19.1, "r²SCAN": 19.5, "PBEsol": 20.0, "LDA": 19.0, "HSE06": 18.7}, {"member": "n = 1 (Zr24Hf7BaO63)", "r²SCAN+rVV10": 19.5, "r²SCAN": 20.0, "PBEsol": 20.5, "LDA": 19.3, "HSE06": 19.2}, {"member": "n = 2 (Zr23Hf7Ba2O62)", "r²SCAN+rVV10": 19.7, "r²SCAN": 20.2, "PBEsol": 20.7, "LDA": 19.4, "HSE06": 19.6}], "agreement": {"margin": 0.2, "all methods": {"on_each_member's_sign": {"agree": 3, "disagree": 0}, "on_each_pair's_order": {"agree": 2, "disagree": 0, "too_close_to_tell": 1}}, "r²SCAN against r²SCAN+rVV10": {"on_each_member's_sign": {"agree": 3, "disagree": 0}, "on_each_pair's_order": {"agree": 2, "disagree": 0, "too_close_to_tell": 1}, "mean_difference": 0.467, "mean_absolute_difference_as_percent_of_the_mean_size": 2.4, "mean_absolute_difference_in_changes_between_members_as_percent_of_their_mean_size": 16.7}, "PBEsol against r²SCAN+rVV10": {"on_each_member's_sign": {"agree": 3, "disagree": 0}, "on_each_pair's_order": {"agree": 2, "disagree": 0, "too_close_to_tell": 1}, "mean_difference": 0.967, "mean_absolute_difference_as_percent_of_the_mean_size": 5.0, "mean_absolute_difference_in_changes_between_members_as_percent_of_their_mean_size": 16.7}, "LDA against r²SCAN+rVV10": {"on_each_member's_sign": {"agree": 3, "disagree": 0}, "on_each_pair's_order": {"agree": 2, "disagree": 0, "too_close_to_tell": 1}, "mean_difference": -0.2, "mean_absolute_difference_as_percent_of_the_mean_size": 1.0, "mean_absolute_difference_in_changes_between_members_as_percent_of_their_mean_size": 33.3}, "HSE06 against r²SCAN+rVV10": {"on_each_member's_sign": {"agree": 3, "disagree": 0}, "on_each_pair's_order": {"agree": 2, "disagree": 0, "too_close_to_tell": 1}, "mean_difference": -0.267, "mean_absolute_difference_as_percent_of_the_mean_size": 1.4, "mean_absolute_difference_in_changes_between_members_as_percent_of_their_mean_size": 50.0}}}]}